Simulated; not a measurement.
{"stack_from_the_bottom_up": "W(110) | 3 atomic planes of N-terminated TiN(111) | W(110)", "subject": "The electrical resistance and the adhesion of a thin crystalline layer between two conductors, as at the floor of a via in a chip's wiring.", "series": ["Conductors on both sides of 3 atomic planes of N-terminated TiN(111) (what changes is the conductor, and with it the match of the lattices)", "W(110) | 3 atomic planes of N-terminated TiN(111) | another conductor (what changes is that conductor, and with it the match of the lattices)", "Films of N-terminated TiN(111) between two crystals of W(110) (what changes is the film's thickness)"], "method": {"structure": "Plane-wave PAW r²SCAN in our DFT code, at 0 K, with a smooth cutoff centred on 510 eV and no spin–orbit coupling. The slab has 125 atoms and 71 Å², with vacuum beyond it and a dipole correction. Its crystals share one plane lattice, at which each bulk was relaxed along the normal. Each lead's outer planes keep that bulk's spacing, and the upper ones move as one block. The rest was relaxed with 12 k-points in the plane and 0.2 eV of Gaussian smearing, without spin.", "search": "The learned potentials PET-MAD-XS and PET-MAD proposed forms, in 540 relaxations and short anneals. Those varied each crystal's translation and twin, and the number of each lead's atoms at its face (by whole formula units), which come from or go to its bulk. 2 of 2 independent searches ended within 0.01 J/m² of PET-MAD's lowest. r²SCAN relaxed 5 forms, and the lowest that kept both leads' crystals whole is given, whose start PET-MAD had put 0.03 J/m² over its own. The faces, their terminations and orientation, and the repeat were chosen, and not searched. The interfaces were kept sharp, so mixing and reaction weren't tried.", "resistance": "Landauer transmission at zero bias between two semi-infinite perfect crystals, from plane-wave PAW DFT in our DFT code, in r²SCAN, PBEsol, LAK (the meta-GGA of Lebeda, Aschebrock and Kümmel) and PBEsol+SOC (with spin–orbit coupling), all on one structure. The junction's potential comes from a slab of 225 atoms, with about 15 Å or more of each crystal, k-points that span 38 Å or more, a Gaussian smearing of 0.1 eV and no search for lower electronic states. Each crystal's potential comes from a bulk run of its own. The plane waves fade out smoothly around 510 eV in r²SCAN, 480 eV in PBEsol, 570 eV in LAK and 480 eV in PBEsol+SOC. The conductance per area, G, is averaged over the electrons' energies at 300 K, with the atoms at rest, and is summed over 74 inequivalent k-points in r²SCAN, on a fixed mesh of 18×8. With G₁ and G₂ the perfect crystals' ballistic conductances, the specific resistance is 1/G − (1/G₁ + 1/G₂)/2, a formula that takes the arriving electrons' directions to be randomised. 1 fΩ m² is 10⁻¹⁵ Ω m².", "adhesion": "The work of adhesion parts two materials. A bare lead is left with a perfect, pure face, for which any atoms come from or go to its bulk, and a film stays on its other side. The stack has the same layers from both ends, so only its upper side was parted. Each half keeps the stack's plane lattice, and was shaken and relaxed by r²SCAN, with no search for reconstructions. The energies are single points with 26 k-points and 0.15 eV of smearing, extrapolated to none, each with a search for lower electronic states, which tries other magnetic orders in r²SCAN only. PBEsol and RPBE use r²SCAN's structures, scaled evenly to their own mean volume of the two leads."}, "checks_and_errors": {"resistance": "This method missed its lab check. On sharp joins of 27 pairs of elemental metals, the main method differed from the resistances measured in cold, mostly sputtered multilayers by a factor of 1.8 on average, with 16 too high, and several off by over threefold. A magnet counted by a quarter of the sum of its two spins' resistances. Without the 4 pairs that mix most in those samples the mean factor was 1.6. Where two pairs' measurements differ by over 75%, it ordered them rightly 83% of the time. Through a layer of h-BN it was many orders of magnitude under the one measurement, whose transferred sheet may not have been in clean contact. We found no usable measurement for a conducting liner, a residue or a compound's join. As a second code, SIESTA with TBtrans repeated 88 of our smaller junctions in PBEsol, on the same structures and by the same formula. Of those, 53 had a liner or residue, and 81 were drawn at random. It gave no result on 2 more. It hadn't finished 2 more. Our DFT code's whole resistance differed from SIESTA's by a median 1.9%, and by at most 17%.", "adhesion": "Works of adhesion missed our lab check, on 12 similar pairs, nearly all with Cu. Clean cells at 0 K differed from the measurements, most of which were made hot, by 99% of their size on average (10 too high).", "our_tests_of_these_stacks": "In 12 stacks, longer leads with refined k-points moved the resistance by under 4%, but by 9% through graphene. In eight, denser k-points moved the work by under 1%. Relaxing 4 Å more of each lead moved the work by up to 3%, and the resistance by up to 4% in six joins and by 5, 9 and 21% through three crystalline films. In 11 such stacks drawn at random, a search of twice the effort from another seed found a form over 0.01 J/m² lower once, by 0.08 J/m². The match matters more: Mo(001) | TiN(001) | Mo(001) had about three times the resistance and twice the adhesion with Mo[100] along TiN[110], atom for atom, as with their cube axes aligned, at 8:9 cells.", "limits": "The film has no vacancies or grain boundaries, and its atoms are at rest, so it lacks a real film's own resistivity, and its resistance needn't rise with its thickness. A real liner is often amorphous, off its formula or oxidised. A small repeat has no widely spaced misfit dislocations, and fixes the crystals' orientation and strain."}, "layers_in_r²SCAN": {"lower W": {"crystal": "bcc", "surface_cells": 10, "principal_strains_in_the_plane_percent": [0.1, -0.6], "strain_along_the_normal_percent": 0.2}, "TiN": {"crystal": "rock salt", "surface_cells": 9, "principal_strains_in_the_plane_percent": [1.3, -0.1], "height_from_its_lowest_atom_to_its_highest_A": 2.64, "mean_and_largest_distance_of_an_atom_from_its_crystal's_site_A": [0.12, 0.21], "least_angle_between_its_closest_rows_of_metal_atoms_and_those_of_the_crystal_below_deg": 0}, "upper W": {"crystal": "bcc", "surface_cells": 10, "principal_strains_in_the_plane_percent": [0.1, -0.6], "strain_along_the_normal_percent": 0.2, "least_angle_between_its_closest_rows_of_metal_atoms_and_those_of_the_crystal_below_deg": 0}, "atoms_added_to_the_lower_and_the_upper_lead's_perfect_face": [-1, -1]}, "resistance": {"by_method": {"r²SCAN": {"specific_resistance_fOhm_m2": 2.69, "conductance_per_fOhm_m2": 0.2553, "perfect_crystal's_ballistic_conductance_per_fOhm_m2": 0.813, "percent_of_channels_reflected": 68.6, "change_in_the_resistance_on_every_other_k_point_percent": 1.9}, "PBEsol": {"specific_resistance_fOhm_m2": 2.53, "conductance_per_fOhm_m2": 0.2742, "perfect_crystal's_ballistic_conductance_per_fOhm_m2": 0.894, "percent_of_channels_reflected": 69.3, "change_in_the_resistance_on_every_other_k_point_percent": 2.1}, "LAK": {"specific_resistance_fOhm_m2": 2.78, "conductance_per_fOhm_m2": 0.2388, "perfect_crystal's_ballistic_conductance_per_fOhm_m2": 0.71, "percent_of_channels_reflected": 66.4, "change_in_the_resistance_on_every_other_k_point_percent": 2.2}, "PBEsol+SOC": {"specific_resistance_fOhm_m2": 3.14, "conductance_per_fOhm_m2": 0.2233, "perfect_crystal's_ballistic_conductance_per_fOhm_m2": 0.75, "percent_of_channels_reflected": 70.2, "change_in_the_resistance_on_every_other_k_point_percent": 3.1}}, "range_across_methods_as_percent_of_their_mean": 22.1, "what_it_adds_to_a_via_of_10_by_10_nm_in_r²SCAN_ohm": 26.9}, "adhesion": {"TiN | upper W": {"work_of_adhesion_J_m2": {"r²SCAN": 3.97, "PBEsol": 4.9, "RPBE": 3.23}, "work_functions_of_the_parted_faces_in_r²SCAN_eV": {"lower half": 6.51, "upper half": 4.85}}}, "with_copper_for_comparison": {"Cu(111) | 3 atomic planes of N-terminated TiN(111) | Cu(111)": {"specific_resistance_fOhm_m2": {"r²SCAN": 2.14, "PBEsol": 1.83, "LAK": 2.37}, "work_of_adhesion_J_m2": {"r²SCAN": 3.61, "PBEsol": 3.61, "RPBE": 2.35}}}, "bonds_and_charges_in_r²SCAN": {"lower W | TiN": {"spacing_of_the_two_first_layers_A": 1.26, "their_ranges_of_heights_A": [0.1, 0.18], "pairs_of_the_two_materials": {"W-N": {"shortest_A": 2.06, "within_2.59_A": {"per_nm2": 38.2, "mean_A": 2.15}}, "W-Ti": {"shortest_A": 2.79, "within_3.48_A": {"per_nm2": 38.2, "mean_A": 3.03}}}, "atoms_at_the_interface": {"lower W": {"W": {"atoms": 9, "mean_bader_charge_e": 0.79}}, "TiN": {"N": {"atoms": 9, "mean_bader_charge_e": -1.72}}}}, "TiN | upper W": {"spacing_of_the_two_first_layers_A": 1.26, "their_ranges_of_heights_A": [0.19, 0.12], "pairs_of_the_two_materials": {"N-W": {"shortest_A": 2.07, "within_2.59_A": {"per_nm2": 38.2, "mean_A": 2.15}}, "Ti-W": {"shortest_A": 2.78, "within_3.48_A": {"per_nm2": 38.2, "mean_A": 3.02}}}, "atoms_at_the_interface": {"TiN": {"N": {"atoms": 9, "mean_bader_charge_e": -1.72}}, "upper W": {"W": {"atoms": 9, "mean_bader_charge_e": 0.79}}}}, "the leads' deeper relaxed planes": {"lower W": {"W": {"atoms": 20, "mean_bader_charge_e": 0.02}}, "upper W": {"W": {"atoms": 20, "mean_bader_charge_e": 0.02}}}, "net_bader_charge_e_per_nm2": {"lower W": 10.4, "TiN": -20.9, "upper W": 10.4}}, "structure": {"about": "The relaxed slab. Its first 20 atoms and its next 20 are perfect crystal, which the lower and the upper lead continue.", "cell_A": [[5.2312, 0.0, 0.0], [-2.4564, 13.4973, 0.0], [0.0, 0.0, 37.0]], "atoms_A": [["W", -0.24, 8.47, 8.746], ["W", 2.13, 9.82, 8.746], ["W", -0.731, 11.169, 8.746], ["W", 1.639, 12.519, 8.746], ["W", 1.234, 0.371, 8.746], ["W", 3.604, 1.721, 8.746], ["W", 0.743, 3.071, 8.746], ["W", 3.113, 4.421, 8.746], ["W", 0.251, 5.77, 8.746], ["W", 2.621, 7.12, 8.746], ["W", 1.191, 7.795, 6.5], ["W", 3.561, 9.145, 6.5], ["W", 0.699, 10.494, 6.5], ["W", 3.069, 11.844, 6.5], ["W", 0.208, 13.194, 6.5], ["W", 5.034, 1.046, 6.5], ["W", 2.173, 2.396, 6.5], ["W", 4.543, 3.746, 6.5], ["W", 1.682, 5.095, 6.5], ["W", 4.052, 6.445, 6.5], ["W", 2.822, 3.133, 27.26], ["W", -0.04, 4.482, 27.26], ["W", 2.33, 5.832, 27.26], ["W", -0.531, 7.182, 27.26], ["W", 1.839, 8.531, 27.26], ["W", -1.022, 9.881, 27.26], ["W", 1.348, 11.231, 27.26], ["W", -1.514, 12.581, 27.26], ["W", 3.313, 0.433, 27.26], ["W", 0.452, 1.783, 27.26], ["W", 1.391, 3.807, 29.506], ["W", 3.761, 5.157, 29.506], ["W", 0.9, 6.507, 29.506], ["W", 3.27, 7.857, 29.506], ["W", 0.408, 9.206, 29.506], ["W", 2.778, 10.556, 29.506], ["W", -0.083, 11.906, 29.506], ["W", 2.287, 13.256, 29.506], ["W", 1.882, 1.108, 29.506], ["W", 4.252, 2.458, 29.506], ["N", 2.705, 1.688, 16.754], ["N", 5.186, 0.218, 16.689], ["N", 0.011, 12.039, 16.703], ["N", 2.714, 10.535, 16.762], ["N", 0.09, 9.05, 16.819], ["N", 2.803, 7.555, 16.856], ["N", 0.2, 6.115, 16.87], ["N", 2.801, 4.684, 16.847], ["N", 0.086, 3.17, 16.816], ["Ti", 1.817, 3.131, 17.903], ["Ti", 4.366, 1.592, 18.064], ["Ti", 1.712, 0.117, 17.843], ["Ti", 1.868, 12.13, 17.839], ["Ti", -0.71, 10.622, 18.029], ["Ti", 1.861, 9.104, 17.96], ["Ti", -0.691, 7.594, 18.158], ["Ti", 1.873, 6.11, 18.145], ["Ti", -0.741, 4.631, 18.097], ["N", 0.864, 1.569, 19.157], ["N", 3.396, 0.084, 19.146], ["N", -1.655, 12.167, 19.142], ["N", 1.053, 10.678, 19.181], ["N", -1.561, 9.185, 19.232], ["N", 1.157, 7.702, 19.299], ["N", 3.659, 6.067, 19.333], ["N", 0.967, 4.5, 19.26], ["N", 3.471, 3.063, 19.202], ["W", 0.545, 1.765, 22.795], ["W", 2.896, 3.119, 22.779], ["W", -0.043, 4.487, 22.78], ["W", 2.26, 5.852, 22.815], ["W", -0.612, 7.19, 22.778], ["W", 1.763, 8.548, 22.762], ["W", -1.072, 9.895, 22.745], ["W", 1.348, 11.25, 22.736], ["W", -1.466, 12.594, 22.753], ["W", 3.392, 0.424, 22.778], ["W", 4.27, 2.451, 25.016], ["W", 1.403, 3.808, 25.02], ["W", 3.764, 5.162, 25.02], ["W", 0.884, 6.522, 25.024], ["W", 3.249, 7.868, 25.022], ["W", 0.39, 9.212, 25.013], ["W", 2.77, 10.556, 25.006], ["W", -0.079, 11.897, 25.009], ["W", 2.303, 13.242, 25.014], ["W", 1.904, 1.096, 25.018], ["W", 0.259, 6.212, 20.411], ["W", 2.653, 4.634, 20.469], ["W", -0.057, 3.064, 20.458], ["W", 2.51, 1.577, 20.462], ["W", 5.108, 0.118, 20.462], ["W", 0.078, 12.133, 20.468], ["W", 2.8, 10.693, 20.491], ["W", 0.277, 9.225, 20.513], ["W", 2.994, 7.712, 20.529], ["W", 0.179, 5.771, 13.234], ["W", 3.02, 4.438, 13.212], ["W", 0.659, 3.086, 13.215], ["W", 3.588, 1.718, 13.237], ["W", 1.294, 0.35, 13.19], ["W", 1.721, 12.504, 13.224], ["W", -0.653, 11.152, 13.243], ["W", 2.188, 9.803, 13.262], ["W", -0.23, 8.449, 13.266], ["W", 2.581, 7.102, 13.259], ["W", 1.661, 5.108, 10.987], ["W", 4.524, 3.751, 10.99], ["W", 2.159, 2.397, 10.987], ["W", 5.029, 1.039, 10.986], ["W", 0.221, 13.181, 10.985], ["W", -2.143, 11.829, 10.984], ["W", 0.719, 10.487, 10.992], ["W", -1.66, 9.142, 10.999], ["W", 1.19, 7.802, 10.999], ["W", 4.038, 6.456, 10.993], ["W", 0.985, 1.64, 15.532], ["W", 3.666, 3.168, 15.541], ["W", 1.107, 4.642, 15.555], ["W", 3.747, 6.12, 15.531], ["W", 1.048, 7.584, 15.54], ["W", 3.572, 9.02, 15.507], ["W", 0.857, 10.501, 15.486], ["W", -1.833, 12.027, 15.511], ["W", 3.41, 0.01, 15.59]]}, "run_times": ["r²SCAN relaxation of a bulk crystal, in our DFT code, 2 runs (1 to 2 atoms): 4 to 5 s each on 8 vCPUs (AMD EPYC).", "r²SCAN relaxation of the bulk crystals on their common plane lattice, in our DFT code (2 atoms): 70 s on 16 vCPUs (AMD EPYC).", "search for the stack's forms with the learned potentials PET-MAD-XS and PET-MAD, 2 runs (125 atoms): 1,140 to 1,201 s each on 16 vCPUs (AMD EPYC, Intel Xeon).", "r²SCAN relaxation of the stack, in our DFT code, 5 runs (124 to 126 atoms): 1,361 to 6,198 s each on 16 vCPUs (AMD EPYC 9755, Intel Xeon, Intel Xeon 6975P-C).", "r²SCAN single point of a strained bulk crystal, in our DFT code (1 atoms): 48 s on 16 vCPUs (AMD EPYC).", "r²SCAN single point, in our DFT code (125 atoms): 84 s on one H100.", "r²SCAN relaxation of one of the parted halves, in our DFT code, 2 runs (50 to 76 atoms): 82 to 576 s each on 16 vCPUs (AMD EPYC, Intel Xeon).", "r²SCAN single point, in our DFT code, 2 runs (50 to 76 atoms): 1,103 to 1,137 s each on 16 vCPUs (Intel Xeon).", "PBEsol relaxation of a bulk crystal, in our DFT code (1 atoms): 8 s on 16 vCPUs (AMD EPYC).", "PBEsol single point, in our DFT code, 2 runs (50 to 76 atoms): 454 to 523 s each on 16 vCPUs (AMD EPYC, Intel Xeon).", "RPBE relaxation of a bulk crystal, in our DFT code (1 atoms): 7 s on 16 vCPUs (AMD EPYC).", "RPBE single point, in our DFT code, in which at least one calculation stopped for want of memory: 563 s on 16 vCPUs (AMD EPYC).", "RPBE single point, in our DFT code (76 atoms): 277 s on 32 vCPUs (AMD EPYC).", "RPBE single point, in our DFT code (50 atoms): 639 s on 16 vCPUs (Intel Xeon).", "PBEsol single point, in our DFT code (125 atoms): 40 s on one H100.", "RPBE single point, in our DFT code (125 atoms): 44 s on one H100.", "PBEsol single point of a strained bulk crystal, in our DFT code (1 atoms): 27 s on 16 vCPUs (AMD EPYC).", "RPBE single point of a strained bulk crystal, in our DFT code (1 atoms): 32 s on 16 vCPUs (AMD EPYC).", "r²SCAN transmission in our DFT code (225 atoms): 125 s on one H100.", "PBEsol transmission in our DFT code (225 atoms): 109 s on one H100.", "LAK transmission in our DFT code (225 atoms): 145 s on one H100.", "PBEsol+SOC transmission in our DFT code (225 atoms): 973 s on one H100."]}